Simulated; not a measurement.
{"formula": "CrNbB3", "space_group": "Cmcm", "property": "random alloy", "of": {"alloy": "(Cr1-xNbx)2B3", "x": 0.5}, "method": {"name": "r²SCAN on a special quasirandom cell of 60 atoms, at 0 K and without the entropy of mixing", "program": "The DFT code, and icet 4.0 for the arrangement", "known_error": "We have no test on such alloys, and in our tests on eight alloys of two metals, the mixing energy missed the measured or fitted one by 17 meV per atom on average, and by 48 in Cu–Au."}, "notes": ["In our tests on metals, r²SCAN made strong magnets' moments 14% too large on average, and gave moments to many that have no magnetic order, which can also shift a mixing energy.", "The distances are means over each shared site's 7 or 12 nearest atoms.", "Cr is spread evenly over 2 kinds of site, though real atoms may prefer one.", "The formation energy is relative to antiferromagnetic bcc Cr, bcc Nb and α-rhombohedral B.", "r²SCAN puts the magnetic metals Cr, Fe and Co too low in energy beside many of their compounds, so one that has been made can seem unstable, most of all where that element is among its competing phases. In our tests, the formation energies of CoSb, Co₂P, Zr₂Co, HfCo₂, FeGe, FeSi and Cr₃Si lay about 0.1 to 0.2 eV per atom above measured ones, but those of Pt's alloys with Cr or Fe (CrPt₃, FePt, FePt₃ and Fe₃Pt) lay about as far below."], "structure": {"cell": {"a": 3.208, "b": 18.901, "c": 3.041}, "sites": [[{"Cr": 0.5, "Nb": 0.5}, "4c", 0, 0.0701, 0.25], [{"Cr": 0.5, "Nb": 0.5}, "4c", 0, 0.7968, 0.25], ["B", "4c", 0, 0.3832, 0.25], ["B", "4c", 0, 0.4767, 0.25], ["B", "4c", 0, 0.6671, 0.25]], "relaxed_in": "r²SCAN", "starting_structure": "one between the relaxed Cr2B3 and Nb2B3, both begun in the structure of Cr2B3, which is a measured one from the Crystallography Open Database"}, "values": {"mixing_energy_meV_per_atom": 62.7, "interaction_parameter_eV_per_shared_site": 0.627, "formation_energy_eV_per_atom": -0.531, "net_spin_moment_μB_per_atom": null, "mean_sizes_of_spin_moments_in_atomic_spheres_μB": {"Cr": 1.81}, "density_g_per_cm3": 6.39, "volume_Å3_per_atom": 9.22, "volume_above_vegards_law_percent": 2.6, "mean_nearest_neighbour_distances_Å": {"Cr–B": 2.34, "Nb–B": 2.39}}, "ground_state": {"method": "r²SCAN", "program": "dft", "energy_above_hull_meV_per_atom": 92}, "notes_on_the_results": {"notes": ["Among measured and predicted phases the hull is of CrB (I4_1/amd), Nb5B12 (R-3m) and Nb2B3 (Cmcm), and lies 29 meV per atom below the end members in this structure, from which the mixing energy is taken.", "The mixing energy takes the end members on the cell's own k-points, and would be 62.7 meV per atom with them on their usual meshes. In our tests on small cells of metals, the k-points left errors of up to 4 meV per atom in the mixing energy.", "The cell's spins were started in the antiferromagnetic order that was found for Cr2B3. No other start was tried, so a lower state may exist, and a real alloy's spins may be disordered. The mixing energy is taken from each end member's own lowest state, which for Nb2B3 has no moments.", "Of its spins, 1 of the 12 on Cr ended reversed.", "The cell's net moment of 0.03 μB per atom doesn't count as a value, since it depends on how this one arrangement shares the atoms between the two directions of spin.", "The structure is the supercell's average, in Cr2B3's symmetry, and the atoms lie up to 0.12 Å from its sites. A learned potential took the relaxation's first steps, and DFT finished it."]}, "run_times": {"this_property": ["r²SCAN single point, 9 runs (10 atoms): from 9 s (120 k-points, spin-polarised) to 47 s (640 k-points, spin-polarised, light settings) on 4 vCPUs (AMD EPYC), summing to 2.8 min.", "r²SCAN single point, 11 runs (spin-polarised): from 7 s (10 atoms, 800 k-points, light settings) to 24 s (20 atoms, 640 k-points) on 16 vCPUs (AMD EPYC), summing to 2.4 min.", "r²SCAN relaxation, 6 runs (spin-polarised): from 12 s (10 atoms, 384 k-points, 8 steps) to 47 s (20 atoms, 240 k-points, 9 steps) on 16 vCPUs (AMD EPYC), summing to 2.9 min.", "r²SCAN single point, 3 runs (10 atoms, 640 k-points, spin-polarised, light settings): 52 s to 4.6 min each on 4 vCPUs (AMD EPYC), summing to 9.1 min.", "r²SCAN single point, 5 runs (20 atoms, 320 k-points, spin-polarised, light settings): 61 s to 3.6 min each on 16 vCPUs (AMD EPYC), summing to 13 min.", "r²SCAN single point with band energies (20 atoms, 640 k-points, bands at 404 k-points, spin-polarised): 39 s on 16 vCPUs (AMD EPYC).", "The learned potential PET-MAD, first guess at the structure, which DFT may not use (10 atoms): 11 s on 4 vCPUs (AMD EPYC).", "r²SCAN single point, 5 runs (10 atoms): from 5 s (96 k-points, spin-polarised) to 13 s (440 k-points, spin-polarised, light settings) on 4 vCPUs (AMD EPYC), summing to 48 s.", "r²SCAN single point, 3 runs: from 17 s (10 atoms, 1,050 k-points) to 4.5 min (60 atoms, 175 k-points, spin-polarised) on 16 vCPUs (AMD EPYC), summing to 5.3 min.", "r²SCAN relaxation, 2 runs (6 steps): 10 s (10 atoms, 384 k-points) and 6.2 min (60 atoms, 84 k-points, spin-polarised) on 16 vCPUs (AMD EPYC).", "r²SCAN single point with band energies (10 atoms, 440 k-points, bands at 387 k-points): 9 s on 16 vCPUs (AMD EPYC).", "The learned potential PET-OMat, relaxations of the shaken end members, with the choice of their supercell (60 atoms): 29 s on 4 vCPUs (Intel Xeon).", "icet and the learned potential PET-OMat, search for a special quasirandom structure, and its relaxation to start DFT from (60 atoms): 38 s on 4 vCPUs (AMD EPYC).", "Together these used 9.1 vCPU-hours.", "Its runs, timed or not, include those on its pure end members."]}}